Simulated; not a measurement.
{"formula": "Sr2Pt2GaAl", "space_group": "Ibam", "property": "plasma frequency and Fermi velocity", "method": {"name": "r²SCAN", "program": "The DFT code and BoltzTraP2 26.3.1", "known_error": "In our tests on 28 metals, its plasma frequencies missed the measured ones by 13% in the median and were mostly too high, most of all in the magnets Fe and FeSn, at 1.7 and 2.6 times the measured."}, "notes": ["BoltzTraP2 interpolated the bands from 6717 irreducible k-points. The sums over the Fermi surface are at 300 K, without spin–orbit coupling. The plasma frequency is Drude's, unscreened. All electrons are taken to have one mean free path λ, which isn't calculated. Correlations that make electrons heavier are left out."], "values": {"plasma_frequency_eV": 4.59, "rms_fermi_velocity_1e5_m_per_s": 5.61, "resistivity_times_mean_free_path_1e-16_ohm_m2": 14.2, "lowest_plasma_frequency_eV": 2.14, "highest_plasma_frequency_eV": 5.44, "resistivity_times_mean_free_path_along_best_axis_1e-16_ohm_m2": 10.4, "resistivity_times_mean_free_path_along_worst_axis_1e-16_ohm_m2": 46.5}, "structure": {"cell": {"a": 6.265, "b": 14.232, "c": 6.282}, "sites": [["Sr", "8j", 0.2467, 0.1723, 0], ["Pt", "8j", 0.2439, 0.4103, 0], ["Ga", "4a", 0, 0, 0.25], ["Al", "4b", 0.5, 0, 0.25]], "relaxed_in": "r²SCAN", "starting_structure": "a calculated one from the Alexandria database"}, "ground_state": {"method": "r²SCAN", "program": "dft", "energy_above_hull_meV_per_atom": 33, "magnetic_order": "none"}, "notes_on_the_results": {"notes": ["The plasma frequency is 5.44 eV along a, 5.39 along c and 2.14 along b, with a root mean square of 4.59. On their own k-mesh, these sums have 0.60 states per eV and atom at the Fermi level.", "The resistivity times λ is 10.4 × 10⁻¹⁶ Ω m² along a, 10.6 along c and 46.5 along b, with a harmonic mean of 14.2."]}, "run_times": {"this_property": ["r²SCAN single point with band energies, 16 runs (12 atoms, 200 k-points): from 10 s (bands at 54 k-points) to 49 s (bands at 1,343 k-points) on 16 vCPUs (AMD EPYC), summing to 9.6 min.", "BoltzTraP2, band interpolation and Boltzmann transport, 5 runs (12 atoms, 5 bands): from 3 s (54 irreducible k-points) to 26 s (2,293 irreducible k-points) on 4 vCPUs (Intel Xeon), summing to 42 s.", "BoltzTraP2, band interpolation and Boltzmann transport (12 atoms, 5 bands, 6,717 irreducible k-points): 2.4 min on 32 vCPUs (AMD EPYC).", "Together these used 3.9 vCPU-hours."]}}